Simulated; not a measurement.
{"formula": "RbNa2PdO2", "space_group": "Pnnm", "property": "magnetic ground state among collinear orders", "method": {"name": "r²SCAN", "program": "dft", "known_error": "On insulators without a U in our tests, it told rightly whether a magnet has a net moment or is an antiferromagnet in 124 of 135, missed measured ordered moments by 0.4 μB on average, and gave an order to 9 of 22 that really have none. Its competing phases and elements may have used any of our builds. Put on one zero, their energies agreed within 0.13 meV per atom in nine of ten, but about one magnetic run in fifty ended in another state."}, "notes": ["The moments are spins alone, and a site's is that within a sphere whose radius is about 0.4 of its atom's shortest bond."], "caution": "Some of these results are doubtful; see the notes after them.", "structure": {"cell": {"a": 5.586, "b": 9.754, "c": 4.131}, "sites": [["Rb", "2a", 0, 0, 0], ["Na", "4g", 0.4423, 0.2186, 0], ["Pd", "2c", 0, 0.5, 0], ["O", "4g", 0.2178, 0.656, 0]], "relaxed_in": "r²SCAN", "starting_structure": "a calculated one from the Alexandria database"}, "values": {"magnetic_order": "antiferromagnetic", "kind_of_order_is_decided_in_this_method": false, "net_moment_μB_per_formula_unit": 0.0, "site_moments_μB": {"Pd": [0.47, -0.47], "O": [0.22, -0.22]}, "list_of_orders": [{"order": "the ground state's order (spins opposed in all of the Pd–Pd pairs at 4.13 Å, none at 5.59 Å and half at 5.99 Å)", "energy_meV_per_magnetic_atom": -0.4}, {"order": "spins opposed in all of the Pd–Pd pairs at 4.13 Å, all at 5.59 Å and half at 5.99 Å", "energy_meV_per_magnetic_atom": -0.4}, {"order": "spins opposed in none of the Pd–Pd pairs at 4.13 Å, none at 5.59 Å and all at 5.99 Å", "energy_meV_per_magnetic_atom": 0.0}, {"order": "parallel spins", "energy_meV_per_magnetic_atom": 0}]}, "ground_state": {"method": "r²SCAN", "program": "dft", "energy_above_hull_meV_per_atom": 86}, "notes_on_the_results": {"notes": ["By their coarse meshes of k-points, the list's energies can be several meV off.", "The lowest orders that were compared lie within 1 meV per magnetic atom of each other, so in this method the crystal would order only below about 10 K, if at all, unless other pairs of spins couple more strongly.", "The magnetic order is undecided, since the lowest states are too close to rank with confidence. One of them has a net moment of 1.0 μB per formula unit, and the values are for another. Spins are opposed in all of the Pd–Pd pairs at 4.13 Å and in none at 5.59 Å. The spins form (001) layers 2.1 Å apart, two up and two down.", "This is the lowest state found from seven collinear starts. The list's distances and energies, per Pd, are from rougher runs with fewer k-points, on the structure relaxed from parallel spins. With the full k-points, and relaxed only where that promised a gain, this state lies 0.4 meV per Pd below parallel spins. Relaxing this order promised next to no gain, so its structure is the one to which the parallel start relaxed. The gap depends on the order: in r²SCAN and on the same k-points, another state, with a net moment of 1.0 μB per formula unit, has a gap that is 0.18 eV narrower. The list leaves out further states, from 0.0 up.", "Without a U, the gap in r²SCAN of a compound with moments on an open d shell can be several times too narrow."]}}